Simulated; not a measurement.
{"formula": "Sr2PdAu3Sb4", "space_group": "P-4m2", "property": "Bader charges", "method": {"name": "r²SCAN+rVV10, with Bader's analysis of the density", "program": "our DFT code", "known_error": "In our tests on over 100 crystals, our DFT code's and VASP's mean charges of an element differed by 0.01 e in the median, and by about 0.3 e at most, in perchlorates, where our DFT code's match a calculation with all the electrons."}, "notes": ["Sites are numbered by element in the order of the structure's list, and are given only where an element's atoms differ by 0.05 e or more.", "A Bader charge is not an oxidation state: in a salt it's usually smaller, and in an alloy it also counts how the atoms share the space.", "Our own script averages the atoms' charges, and gives any maximum of the density on a bond between two like atoms of a non-metal or metalloid to those atoms.", "Electrons between the atoms, as in an electride, count as an atom's unless the density has a maximum there.", "The values leave out spin–orbit coupling."], "values": {"mean_charges_e": {"Sr": 1.46, "Pd": -0.53, "Au": -0.84, "Sb": 0.03}, "charges_of_unlike_sites_e": {"Au1": -0.71, "Au2": -0.9, "Sb1": 0.06, "Sb2": 0.07, "Sb3": -0.01}, "mean_basin_volumes_Å3": {"Sr": 20.2, "Pd": 22.2, "Au": 26.8, "Sb": 26.4}}, "structure": {"cell": {"a": 4.675, "c": 11.374}, "sites": [["Sr", "2g", 0, 0.5, 0.2347], ["Pd", "1a", 0, 0, 0], ["Au", "1b", 0.5, 0.5, 0], ["Au", "2g", 0, 0.5, 0.6431], ["Sb", "1c", 0.5, 0.5, 0.5], ["Sb", "1d", 0, 0, 0.5], ["Sb", "2g", 0, 0.5, 0.8753]], "relaxed_in": "r²SCAN+rVV10", "starting_structure": "a calculated one from the Alexandria database"}, "ground_state": {"method": "r²SCAN+rVV10", "program": "our DFT code", "energy_above_hull_meV_per_atom": 85, "magnetic_order": "none"}, "run_times": {"this_property": ["Our DFT code, r²SCAN+rVV10 single point with Bader charges (10 atoms, 384 k-points): 53 s on 4 vCPUs (AMD EPYC)."]}}